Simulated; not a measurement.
{"formula": "Ca[B(OH)4]2", "space_group": "P-1", "property": "infrared spectrum", "method": {"name": "r²SCAN+rVV10, from the harmonic vibrations at Γ and the Born charges, with the response to a field in r²SCAN", "program": "dft", "known_error": "In our tests of r²SCAN on 200 measured infrared and Raman lines of 41 crystals, half of the frequencies were within 1.6% and nine in ten within 7%, soft ones worst, but no intensity was compared with a measurement."}, "notes": ["By symmetry, the optical modes are 57Ag, seen in Raman spectra alone; and 54Au, seen in infrared spectra alone.", "Only a few kinds of bond are examined in naming a mode's motion, so it may also stretch others.", "The lines are at their harmonic, transverse frequencies. Stability away from Γ wasn't calculated. Intensities are areas, averaged over directions and for a mole of the formula as it's written. A relative one has the largest as 100, and is null where symmetry forbids the line. Only the main shares of the kinetic energy are given.", "Harmonic stretches of bonds to H lie several per cent above the real ones.", "The remaining notes are on the crystal's structure and ground state.", "The gap in r²SCAN+rVV10 is typically 20 to 30% too narrow, by our tests."], "caution": "Some of these results are doubtful; see the notes after them.", "values": {"infrared_active_lines": 54, "strongest_line_cm-1": 3285, "its_intensity_km_per_mol": 2588, "total_intensity_km_per_mol": 17580, "highest_polar_longitudinal_frequency_cm-1": 3760, "lines": [{"frequency_cm-1": 80, "symmetry": "Ag", "relative_intensity": null, "raman_active": true, "kinetic_energy": "O 65%, Ca 17%"}, {"frequency_cm-1": 120, "symmetry": "Ag", "relative_intensity": null, "raman_active": true, "kinetic_energy": "O 70%, Ca 15%", "motion": "shifts H₄BO₄ groups"}, {"frequency_cm-1": 131, "symmetry": "Ag", "relative_intensity": null, "raman_active": true, "kinetic_energy": "O 66%, Ca 20%"}, {"frequency_cm-1": 143, "symmetry": "Au", "relative_intensity": 1, "raman_active": false, "kinetic_energy": "O 88%"}, {"frequency_cm-1": 150, "symmetry": "Au", "relative_intensity": 0, "raman_active": false, "kinetic_energy": "O 81%", "motion": "shifts H₄BO₄ groups"}, {"frequency_cm-1": 157, "symmetry": "Ag", "relative_intensity": null, "raman_active": true, "kinetic_energy": "O 57%, Ca 36%"}, {"frequency_cm-1": 167, "symmetry": "Ag", "relative_intensity": null, "raman_active": true, "kinetic_energy": "O 80%"}, {"frequency_cm-1": 173, "symmetry": "Au", "relative_intensity": 6, "raman_active": false, "kinetic_energy": "O 69%, Ca 21%", "motion": "turns H₄BO₄ groups"}, {"frequency_cm-1": 176, "symmetry": "Au", "relative_intensity": 2, "raman_active": false, "kinetic_energy": "O 89%", "motion": "turns H₄BO₄ groups"}, {"frequency_cm-1": 183, "symmetry": "Ag", "relative_intensity": null, "raman_active": true, "kinetic_energy": "Ca 62%, O 29%"}, {"frequency_cm-1": 192, "symmetry": "Au", "relative_intensity": 6, "raman_active": false, "kinetic_energy": "O 70%, Ca 24%", "motion": "turns H₄BO₄ groups"}, {"frequency_cm-1": 198, "symmetry": "Ag", "relative_intensity": null, "raman_active": true, "kinetic_energy": "O 92%", "motion": "turns H₄BO₄ groups"}, {"frequency_cm-1": 198, "symmetry": "Ag", "relative_intensity": null, "raman_active": true, "kinetic_energy": "O 75%, Ca 16%"}, {"frequency_cm-1": 205, "symmetry": "Au", "relative_intensity": 6, "raman_active": false, "kinetic_energy": "Ca 55%, O 40%"}, {"frequency_cm-1": 208, "symmetry": "Ag", "relative_intensity": null, "raman_active": true, "kinetic_energy": "O 80%", "motion": "shifts H₄BO₄ groups"}, {"frequency_cm-1": 220, "symmetry": "Ag", "relative_intensity": null, "raman_active": true, "kinetic_energy": "O 62%, Ca 26%", "motion": "shifts H₄BO₄ groups"}, {"frequency_cm-1": 225, "symmetry": "Au", "relative_intensity": 2, "raman_active": false, "kinetic_energy": "O 78%", "motion": "turns H₄BO₄ groups"}, {"frequency_cm-1": 233, "symmetry": "Ag", "relative_intensity": null, "raman_active": true, "kinetic_energy": "O 67%, Ca 22%"}, {"frequency_cm-1": 233, "symmetry": "Au", "relative_intensity": 2, "raman_active": false, "kinetic_energy": "O 89%", "motion": "turns H₄BO₄ groups"}, {"frequency_cm-1": 239, "symmetry": "Ag", "relative_intensity": null, "raman_active": true, "kinetic_energy": "O 85%"}, {"frequency_cm-1": 243, "symmetry": "Au", "relative_intensity": 2, "raman_active": false, "kinetic_energy": "O 55%, Ca 39%"}, {"frequency_cm-1": 250, "symmetry": "Au", "relative_intensity": 1, "raman_active": false, "kinetic_energy": "O 60%, Ca 31%"}, {"frequency_cm-1": 251, "symmetry": "Ag", "relative_intensity": null, "raman_active": true, "kinetic_energy": "O 82%"}, {"frequency_cm-1": 263, "symmetry": "Au", "relative_intensity": 0, "raman_active": false, "kinetic_energy": "O 79%", "motion": "shifts H₄BO₄ groups"}, {"frequency_cm-1": 265, "symmetry": "Ag", "relative_intensity": null, "raman_active": true, "kinetic_energy": "O 70%, Ca 19%"}, {"frequency_cm-1": 287, "symmetry": "Au", "relative_intensity": 3, "raman_active": false, "kinetic_energy": "O 63%, Ca 29%"}, {"frequency_cm-1": 306, "symmetry": "Ag", "relative_intensity": null, "raman_active": true, "kinetic_energy": "O 68%, Ca 24%"}, {"frequency_cm-1": 356, "symmetry": "Au", "relative_intensity": 3, "raman_active": false, "kinetic_energy": "O 69%, H 30%", "motion": "bends H₄BO₄ groups"}, {"frequency_cm-1": 375, "symmetry": "Ag", "relative_intensity": null, "raman_active": true, "kinetic_energy": "H 65%, O 33%", "motion": "bends H₄BO₄ groups"}, {"frequency_cm-1": 384, "symmetry": "Ag", "relative_intensity": null, "raman_active": true, "kinetic_energy": "O 77%, H 21%", "motion": "bends H₄BO₄ groups"}, {"frequency_cm-1": 407, "symmetry": "Au", "relative_intensity": 0, "raman_active": false, "kinetic_energy": "O 77%, H 20%", "motion": "bends H₄BO₄ groups"}, {"frequency_cm-1": 426, "symmetry": "Ag", "relative_intensity": null, "raman_active": true, "kinetic_energy": "O 92%", "motion": "bends H₄BO₄ groups"}, {"frequency_cm-1": 426, "symmetry": "Au", "relative_intensity": 0, "raman_active": false, "kinetic_energy": "O 86%", "motion": "bends H₄BO₄ groups"}, {"frequency_cm-1": 433, "symmetry": "Au", "relative_intensity": 0, "raman_active": false, "kinetic_energy": "O 86%", "motion": "bends H₄BO₄ groups"}, {"frequency_cm-1": 440, "symmetry": "Ag", "relative_intensity": null, "raman_active": true, "kinetic_energy": "O 86%", "motion": "bends H₄BO₄ groups"}, {"frequency_cm-1": 456, "symmetry": "Au", "relative_intensity": 3, "raman_active": false, "kinetic_energy": "H 66%, O 33%", "motion": "bends H₄BO₄ groups"}, {"frequency_cm-1": 456, "symmetry": "Ag", "relative_intensity": null, "raman_active": true, "kinetic_energy": "O 79%, H 15%", "motion": "bends H₄BO₄ groups"}, {"frequency_cm-1": 501, "symmetry": "Au", "relative_intensity": 10, "raman_active": false, "kinetic_energy": "H 63%, O 35%", "motion": "bends H₄BO₄ groups"}, {"frequency_cm-1": 510, "symmetry": "Ag", "relative_intensity": null, "raman_active": true, "kinetic_energy": "O 68%, H 26%", "motion": "bends H₄BO₄ groups"}, {"frequency_cm-1": 520, "symmetry": "Ag", "relative_intensity": null, "raman_active": true, "kinetic_energy": "O 81%", "motion": "bends H₄BO₄ groups"}, {"frequency_cm-1": 526, "symmetry": "Au", "relative_intensity": 0, "raman_active": false, "kinetic_energy": "O 77%, H 17%", "motion": "bends H₄BO₄ groups"}, {"frequency_cm-1": 530, "symmetry": "Au", "relative_intensity": 1, "raman_active": false, "kinetic_energy": "O 85%", "motion": "bends H₄BO₄ groups"}, {"frequency_cm-1": 536, "symmetry": "Ag", "relative_intensity": null, "raman_active": true, "kinetic_energy": "O 79%", "motion": "bends H₄BO₄ groups"}, {"frequency_cm-1": 543, "symmetry": "Au", "relative_intensity": 2, "raman_active": false, "kinetic_energy": "O 78%", "motion": "bends H₄BO₄ groups"}, {"frequency_cm-1": 551, "symmetry": "Ag", "relative_intensity": null, "raman_active": true, "kinetic_energy": "O 82%", "motion": "bends H₄BO₄ groups"}, {"frequency_cm-1": 552, "symmetry": "Au", "relative_intensity": 0, "raman_active": false, "kinetic_energy": "O 80%", "motion": "bends H₄BO₄ groups"}, {"frequency_cm-1": 553, "symmetry": "Ag", "relative_intensity": null, "raman_active": true, "kinetic_energy": "O 78%, H 15%", "motion": "bends H₄BO₄ groups"}, {"frequency_cm-1": 557, "symmetry": "Au", "relative_intensity": 1, "raman_active": false, "kinetic_energy": "O 80%", "motion": "bends H₄BO₄ groups"}, {"frequency_cm-1": 569, "symmetry": "Ag", "relative_intensity": null, "raman_active": true, "kinetic_energy": "O 85%", "motion": "bends H₄BO₄ groups"}, {"frequency_cm-1": 579, "symmetry": "Au", "relative_intensity": 0, "raman_active": false, "kinetic_energy": "O 83%", "motion": "bends H₄BO₄ groups"}, {"frequency_cm-1": 600, "symmetry": "Ag", "relative_intensity": null, "raman_active": true, "kinetic_energy": "H 60%, O 39%", "motion": "bends H₄BO₄ groups"}, {"frequency_cm-1": 701, "symmetry": "Ag", "relative_intensity": null, "raman_active": true, "kinetic_energy": "H 93%", "motion": "bends H₄BO₄ groups"}, {"frequency_cm-1": 740, "symmetry": "Au", "relative_intensity": 0, "raman_active": false, "kinetic_energy": "O 56%, H 42%"}, {"frequency_cm-1": 749, "symmetry": "Ag", "relative_intensity": null, "raman_active": true, "kinetic_energy": "O 83%", "motion": "stretches B–O"}, {"frequency_cm-1": 756, "symmetry": "Au", "relative_intensity": 2, "raman_active": false, "kinetic_energy": "H 62%, O 35%", "motion": "bends H₄BO₄ groups"}, {"frequency_cm-1": 761, "symmetry": "Au", "relative_intensity": 0, "raman_active": false, "kinetic_energy": "O 89%", "motion": "stretches B–O symmetrically"}, {"frequency_cm-1": 763, "symmetry": "Ag", "relative_intensity": null, "raman_active": true, "kinetic_energy": "O 79%, H 19%", "motion": "stretches B–O symmetrically"}, {"frequency_cm-1": 780, "symmetry": "Ag", "relative_intensity": null, "raman_active": true, "kinetic_energy": "H 65%, O 32%", "motion": "bends H₄BO₄ groups"}, {"frequency_cm-1": 793, "symmetry": "Au", "relative_intensity": 12, "raman_active": false, "kinetic_energy": "H 81%, O 16%", "motion": "bends H₄BO₄ groups"}, {"frequency_cm-1": 826, "symmetry": "Ag", "relative_intensity": null, "raman_active": true, "kinetic_energy": "H 68%, O 16%, B 15%", "motion": "bends H₄BO₄ groups"}, {"frequency_cm-1": 826, "symmetry": "Au", "relative_intensity": 17, "raman_active": false, "kinetic_energy": "H 72%", "motion": "bends H₄BO₄ groups"}, {"frequency_cm-1": 843, "symmetry": "Ag", "relative_intensity": null, "raman_active": true, "kinetic_energy": "H 69%, B 18%", "motion": "bends H₄BO₄ groups"}, {"frequency_cm-1": 853, "symmetry": "Au", "relative_intensity": 11, "raman_active": false, "kinetic_energy": "H 86%", "motion": "bends H₄BO₄ groups"}, {"frequency_cm-1": 876, "symmetry": "Ag", "relative_intensity": null, "raman_active": true, "kinetic_energy": "B 49%, H 34%, O 17%", "motion": "stretches B–O antisymmetrically"}, {"frequency_cm-1": 883, "symmetry": "Au", "relative_intensity": 21, "raman_active": false, "kinetic_energy": "B 42%, H 39%, O 20%", "motion": "stretches B–O antisymmetrically"}, {"frequency_cm-1": 901, "symmetry": "Au", "relative_intensity": 43, "raman_active": false, "kinetic_energy": "B 46%, H 33%, O 21%", "motion": "stretches B–O antisymmetrically"}, {"frequency_cm-1": 902, "symmetry": "Ag", "relative_intensity": null, "raman_active": true, "kinetic_energy": "H 59%, B 27%", "motion": "bends H₄BO₄ groups"}, {"frequency_cm-1": 929, "symmetry": "Ag", "relative_intensity": null, "raman_active": true, "kinetic_energy": "B 43%, H 40%, O 17%", "motion": "stretches B–O antisymmetrically"}, {"frequency_cm-1": 929, "symmetry": "Au", "relative_intensity": 14, "raman_active": false, "kinetic_energy": "H 52%, B 31%, O 17%", "motion": "bends H₄BO₄ groups"}, {"frequency_cm-1": 939, "symmetry": "Au", "relative_intensity": 19, "raman_active": false, "kinetic_energy": "B 54%, H 28%, O 18%", "motion": "stretches B–O antisymmetrically"}, {"frequency_cm-1": 956, "symmetry": "Au", "relative_intensity": 0, "raman_active": false, "kinetic_energy": "H 58%, B 24%, O 18%", "motion": "bends H₄BO₄ groups"}, {"frequency_cm-1": 957, "symmetry": "Ag", "relative_intensity": null, "raman_active": true, "kinetic_energy": "B 57%, H 23%, O 20%", "motion": "stretches B–O antisymmetrically"}, {"frequency_cm-1": 979, "symmetry": "Au", "relative_intensity": 8, "raman_active": false, "kinetic_energy": "B 52%, H 28%, O 20%", "motion": "stretches B–O antisymmetrically"}, {"frequency_cm-1": 980, "symmetry": "Ag", "relative_intensity": null, "raman_active": true, "kinetic_energy": "H 58%, B 26%, O 16%", "motion": "bends H₄BO₄ groups"}, {"frequency_cm-1": 990, "symmetry": "Ag", "relative_intensity": null, "raman_active": true, "kinetic_energy": "B 47%, H 33%, O 20%", "motion": "stretches B–O antisymmetrically"}, {"frequency_cm-1": 1009, "symmetry": "Au", "relative_intensity": 7, "raman_active": false, "kinetic_energy": "H 62%, B 27%", "motion": "bends H₄BO₄ groups"}, {"frequency_cm-1": 1022, "symmetry": "Ag", "relative_intensity": null, "raman_active": true, "kinetic_energy": "H 73%, B 18%", "motion": "bends H₄BO₄ groups"}, {"frequency_cm-1": 1040, "symmetry": "Au", "relative_intensity": 11, "raman_active": false, "kinetic_energy": "B 50%, H 29%, O 20%", "motion": "stretches B–O antisymmetrically"}, {"frequency_cm-1": 1067, "symmetry": "Ag", "relative_intensity": null, "raman_active": true, "kinetic_energy": "B 51%, H 28%, O 21%", "motion": "stretches B–O antisymmetrically"}, {"frequency_cm-1": 1080, "symmetry": "Au", "relative_intensity": 22, "raman_active": false, "kinetic_energy": "H 45%, B 39%, O 16%", "motion": "bends H₄BO₄ groups"}, {"frequency_cm-1": 1143, "symmetry": "Ag", "relative_intensity": null, "raman_active": true, "kinetic_energy": "H 62%, B 28%", "motion": "bends H₄BO₄ groups"}, {"frequency_cm-1": 1185, "symmetry": "Au", "relative_intensity": 4, "raman_active": false, "kinetic_energy": "H 86%", "motion": "bends H₄BO₄ groups"}, {"frequency_cm-1": 1201, "symmetry": "Ag", "relative_intensity": null, "raman_active": true, "kinetic_energy": "H 85%", "motion": "bends H₄BO₄ groups"}, {"frequency_cm-1": 1226, "symmetry": "Au", "relative_intensity": 8, "raman_active": false, "kinetic_energy": "H 85%", "motion": "bends H₄BO₄ groups"}, {"frequency_cm-1": 1229, "symmetry": "Ag", "relative_intensity": null, "raman_active": true, "kinetic_energy": "H 82%", "motion": "bends H₄BO₄ groups"}, {"frequency_cm-1": 1242, "symmetry": "Au", "relative_intensity": 16, "raman_active": false, "kinetic_energy": "H 85%", "motion": "bends H₄BO₄ groups"}, {"frequency_cm-1": 1247, "symmetry": "Ag", "relative_intensity": null, "raman_active": true, "kinetic_energy": "H 85%", "motion": "bends H₄BO₄ groups"}, {"frequency_cm-1": 1282, "symmetry": "Ag", "relative_intensity": null, "raman_active": true, "kinetic_energy": "H 72%, B 19%", "motion": "bends H₄BO₄ groups"}, {"frequency_cm-1": 1289, "symmetry": "Au", "relative_intensity": 15, "raman_active": false, "kinetic_energy": "H 80%", "motion": "bends H₄BO₄ groups"}, {"frequency_cm-1": 1298, "symmetry": "Au", "relative_intensity": 5, "raman_active": false, "kinetic_energy": "H 79%", "motion": "bends H₄BO₄ groups"}, {"frequency_cm-1": 1305, "symmetry": "Ag", "relative_intensity": null, "raman_active": true, "kinetic_energy": "H 80%", "motion": "bends H₄BO₄ groups"}, {"frequency_cm-1": 1327, "symmetry": "Au", "relative_intensity": 16, "raman_active": false, "kinetic_energy": "H 82%", "motion": "bends H₄BO₄ groups"}, {"frequency_cm-1": 1342, "symmetry": "Au", "relative_intensity": 6, "raman_active": false, "kinetic_energy": "H 80%", "motion": "bends H₄BO₄ groups"}, {"frequency_cm-1": 1355, "symmetry": "Ag", "relative_intensity": null, "raman_active": true, "kinetic_energy": "H 89%", "motion": "bends H₄BO₄ groups"}, {"frequency_cm-1": 1395, "symmetry": "Ag", "relative_intensity": null, "raman_active": true, "kinetic_energy": "H 82%", "motion": "bends H₄BO₄ groups"}, {"frequency_cm-1": 3196, "symmetry": "Ag", "relative_intensity": null, "raman_active": true, "kinetic_energy": "H 93%", "motion": "stretches O–H"}, {"frequency_cm-1": 3227, "symmetry": "Au", "relative_intensity": 77, "raman_active": false, "kinetic_energy": "H 94%", "motion": "stretches O–H"}, {"frequency_cm-1": 3272, "symmetry": "Ag", "relative_intensity": null, "raman_active": true, "kinetic_energy": "H 94%", "motion": "stretches O–H"}, {"frequency_cm-1": 3285, "symmetry": "Au", "relative_intensity": 100, "raman_active": false, "kinetic_energy": "H 94%", "motion": "stretches O–H"}, {"frequency_cm-1": 3290, "symmetry": "Ag", "relative_intensity": null, "raman_active": true, "kinetic_energy": "H 94%", "motion": "stretches O–H"}, {"frequency_cm-1": 3311, "symmetry": "Au", "relative_intensity": 3, "raman_active": false, "kinetic_energy": "H 94%", "motion": "stretches O–H"}, {"frequency_cm-1": 3352, "symmetry": "Ag", "relative_intensity": null, "raman_active": true, "kinetic_energy": "H 94%", "motion": "stretches O–H"}, {"frequency_cm-1": 3359, "symmetry": "Au", "relative_intensity": 82, "raman_active": false, "kinetic_energy": "H 94%", "motion": "stretches O–H"}, {"frequency_cm-1": 3383, "symmetry": "Au", "relative_intensity": 15, "raman_active": false, "kinetic_energy": "H 94%", "motion": "stretches O–H"}, {"frequency_cm-1": 3402, "symmetry": "Ag", "relative_intensity": null, "raman_active": true, "kinetic_energy": "H 94%", "motion": "stretches O–H"}, {"frequency_cm-1": 3460, "symmetry": "Ag", "relative_intensity": null, "raman_active": true, "kinetic_energy": "H 94%", "motion": "stretches O–H"}, {"frequency_cm-1": 3470, "symmetry": "Au", "relative_intensity": 46, "raman_active": false, "kinetic_energy": "H 94%", "motion": "stretches O–H"}, {"frequency_cm-1": 3607, "symmetry": "Au", "relative_intensity": 25, "raman_active": false, "kinetic_energy": "H 94%", "motion": "stretches O–H"}, {"frequency_cm-1": 3611, "symmetry": "Ag", "relative_intensity": null, "raman_active": true, "kinetic_energy": "H 94%", "motion": "stretches O–H"}, {"frequency_cm-1": 3739, "symmetry": "Ag", "relative_intensity": null, "raman_active": true, "kinetic_energy": "H 94%", "motion": "stretches O–H"}, {"frequency_cm-1": 3752, "symmetry": "Au", "relative_intensity": 15, "raman_active": false, "kinetic_energy": "H 94%", "motion": "stretches O–H"}]}, "structure": {"cell": {"a": 5.599, "b": 7.79, "c": 7.701, "alpha": 64.79, "beta": 71.62, "gamma": 71.89}, "sites": [["Ca", "2i", 0.1733, 0.2408, 0.3069], ["H", "2i", -0.0681, 0.869, 1.0111], ["H", "2i", 0.1359, 0.7931, 0.2905], ["H", "2i", 0.1235, 0.3789, 0.7049], ["H", "2i", 0.3446, 0.4522, 0.4564], ["H", "2i", 0.195, 0.5909, 0.9647], ["H", "2i", 0.3647, 0.801, 0.578], ["H", "2i", 0.4449, 0.0635, 0.7891], ["H", "2i", 0.4347, 0.821, 0.0519], ["B", "2i", 0.1723, 0.9752, 0.7368], ["B", "2i", 0.3933, 0.4425, 0.7871], ["O", "2i", 0.0071, 0.1477, 0.1138], ["O", "2i", 0.0537, 0.1833, 0.6773], ["O", "2i", 0.1897, 0.4934, 0.6744], ["O", "2i", 0.2297, 0.9193, 0.5655], ["O", "2i", 0.2835, 0.4588, 0.9772], ["O", "2i", 0.4036, 0.9412, 0.8084], ["O", "2i", 0.4304, 0.42, 0.3378], ["O", "2i", 0.467, 0.7582, 0.1858]], "relaxed_in": "r²SCAN+rVV10", "starting_structure": "a calculated one from the Materials Project"}, "ground_state": {"method": "r²SCAN+rVV10", "program": "dft", "energy_above_hull_meV_per_atom": 4, "magnetic_order": "none"}, "notes_on_the_results": {"notes": ["The second strongest line, at 3359 cm⁻¹, is 82% as strong as the strongest, so a small error could make them change places.", "The Born charges, as means over directions and each element's atoms, are 2.40 for Ca, 0.59 for H, 2.25 for B and −1.45 for O. A line's dipole needn't follow from the mean Born charges, since their principal values run from 0.31 to 1.28 for H and from −2.05 to −0.96 for O."]}, "run_times": {"this_property": ["r²SCAN+rVV10 finite-difference Γ-point phonons with their ground state (38 atoms, 36 k-points): 10 min on 16 vCPUs (Intel Xeon).", "r²SCAN DFPT permittivity and Born charges with their ground state (38 atoms, 36 k-points, further k-points of its own for the field's response): 23 s on 16 vCPUs (Intel Xeon).", "Together these used 2.9 vCPU-hours."]}}